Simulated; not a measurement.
{"formula": "Ca(BH4)2", "space_group": "Fddd", "property": "refractive index and optical absorption", "method": {"name": "r²SCAN by independent particles, moved to HSE06's gap, without excitons, local fields, phonons or spin–orbit coupling", "program": "dft", "known_error": "In our tests on 54 crystals with direct gaps over 1.2 eV, it missed the refractive index measured below the gap by 3% on average, while Abbe numbers were about a quarter too high, and absorption near the edge was often only half the measured."}, "notes": ["The onsets share the error of HSE06's gap. In our tests on 19 crystals other than halides to which it gave over 6 eV, HSE06 missed the measured gap, mostly an edge of absorption, by 0.65 eV on average, and was usually too narrow.", "The remaining notes are on the crystal's structure and ground state.", "The gap in r²SCAN is typically 20 to 30% too narrow, by our tests."], "values": {"refractive_index_at_long_wavelengths": 1.62, "electronic_permittivity": 2.61, "refractive_index_at_589_nm": 1.64, "refractive_index_at_589_nm_by_polarisation": {"along a": 1.62, "along b": 1.65, "along c": 1.64}, "birefringence_at_long_wavelengths": 0.023, "birefringence_at_589_nm": 0.026, "abbe_number": 43, "onset_of_direct_absorption_at_1_per_μm_eV": 6.85, "onset_above_band_gap_eV": 0.57, "onset_of_direct_absorption_at_10_per_μm_eV": 7.21, "direct_absorption_at_589_nm_per_μm": 0, "efficiency_of_an_ideal_solar_cell_0.5_μm_thick_by_direct_absorption_percent": 0.0}, "structure": {"origin_choice": 2, "cell": {"a": 7.351, "b": 8.746, "c": 12.969}, "sites": [["Ca", "8a", 0.125, 0.125, 0.125], ["B", "16g", 0.125, 0.125, 0.3487], ["H", "32h", 0.0119, 0.3719, 0.205], ["H", "32h", 0.1108, 0.0126, 0.4031]], "relaxed_in": "r²SCAN", "starting_structure": "a calculated one from the Materials Project"}, "ground_state": {"method": "r²SCAN", "program": "dft", "energy_above_hull_meV_per_atom": 0, "magnetic_order": "none"}, "notes_on_the_results": {"notes": ["Every transition is moved up by 0.90 eV, which makes the least direct gap 6.29 eV, as in HSE06. That is also its band gap.", "The transition across r²SCAN's least direct gap, at Γ, is forbidden or nearly so: its Kane energy 2|p|²/m is under 0.01 eV. The first transition at that point whose mean Kane energy is 1 eV or more lies 0.50 eV higher.", "Direct absorption that is under 1 per μm, but can still matter in a thick piece, begins at the least direct gap of 6.29 eV.", "Some polarisation reaches 1 per μm at 6.78 eV, and at 7.12 eV all of them do, a spread of 0.34 eV. By axis, it is first reached at 6.78 eV along a, 7.05 eV along b and 7.12 eV along c.", "Up to 13 eV, the mean ε₂, smoothed, has peaks of 3.6 at 8.3 eV, 3.8 at 9.6 eV and 3.5 at 11.2 eV.", "The remaining notes are on the crystal's structure and ground state.", "The crystal's relaxation began in space group Fdd2 with 22 atoms in the primitive cell, and ended within 0.03 Å of the higher symmetry of space group Fddd."]}, "run_times": {"this_property": ["HSE06 single point with band energies (22 atoms, 32 k-points, bands at 1 k-point): 17 s on 16 vCPUs (AMD EPYC).", "r²SCAN single point with independent-particle optics, 2 runs (22 atoms, 96 k-points): 13 s (1 k-point for the optics, 46 empty bands) and 1.7 min (63 empty bands) on 4 vCPUs (AMD EPYC).", "Together these used 12 vCPU-minutes."]}}